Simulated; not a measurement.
{"formula": "Ba3Pt2Sb4", "space_group": "C2/m", "property": "electric field gradients and quadrupole couplings", "method": {"name": "r²SCAN+rVV10", "program": "dft", "known_error": "These runs use's own PAW data, which differ from the ground state's."}, "notes": ["The gradients are for atoms at rest. Vzz is the tensor's principal value of largest size. A coupling is the size of eQVzz/h, for the isotope's tabulated quadrupole moment Q (Stone, IAEA, INDC(NDS)-0833, 2021). A site's number counts its element's sites in the structure's order.", "Spin–orbit coupling is left out, which can move the gradients at and beside Pt and Sb. In our tests it moved some heavy elements' by next to nothing, and Bi's in Bi₂Se₃ by over half.", "We haven't compared a gradient at Pt with measurement, so the known error doesn't cover it."], "caution": "Some of these results are doubtful; see the notes after them.", "structure": {"cell": {"a": 12.614, "b": 4.781, "c": 9.571, "beta": 110.67}, "sites": [["Ba", "2a", 0, 0, 0], ["Ba", "4i", 0.3888, 0, 0.3228], ["Pt", "4i", 0.3179, 0, 0.6673], ["Sb", "4i", 0.1303, 0, 0.4066], ["Sb", "4i", 0.282, 0, 0.9241]], "relaxed_in": "r²SCAN+rVV10", "starting_structure": "a calculated one from the Alexandria database"}, "values": {"sites": {"Ba1": {"Vzz_1e21_V_per_m2": 4.1, "asymmetry": 0.24, "isotope": "137Ba", "quadrupole_coupling_size_MHz": 23.4, "highest_NQR_line_MHz": 11.8}, "Ba2": {"Vzz_1e21_V_per_m2": 10.5, "asymmetry": 0.44, "isotope": "137Ba", "quadrupole_coupling_size_MHz": 60.1, "highest_NQR_line_MHz": 31.0}, "Pt": {"Vzz_1e21_V_per_m2": -14.2, "asymmetry": 0.81, "Vzz_axis": "along b"}, "Sb1": {"Vzz_1e21_V_per_m2": 16.2, "asymmetry": 0.58, "isotope": "121Sb", "quadrupole_coupling_size_MHz": 212, "highest_NQR_line_MHz": 60.2}, "Sb2": {"Vzz_1e21_V_per_m2": -37.7, "asymmetry": 0.29, "isotope": "121Sb", "quadrupole_coupling_size_MHz": 496, "highest_NQR_line_MHz": 146}}}, "ground_state": {"method": "r²SCAN+rVV10", "program": "dft", "energy_above_hull_meV_per_atom": 61, "magnetic_order": "none"}, "notes_on_the_results": {"notes": ["By Löwdin's projections in the DFT code, Pt's d orbitals hold 9.10 electrons, and dxy + dx²−y² − (dxz + dyz)/2 − dz² is +0.09, with z along the axis of Vzz. These counts move charge from anions to cations, so they compare only between sites with like neighbours, and to about 0.03 electron. A positive imbalance makes Vzz more positive, but uneven p orbitals, which aren't counted, often outweigh it.", "The gradient at Pt is what is left of large parts that cancel.", "At Ba1, Ba2, Sb1 and Sb2, a coarser mesh of k-points may change the gradient by up to a quarter, or by 0.04 × 10²¹ V/m² where it is small.", "Where the asymmetry is near 1, Vzz's sign and axis say little.", "The remaining notes are on the crystal's structure and ground state.", "Another structure of this formula, one from Alexandria in space group C2/m too but with its atoms arranged differently, lies 42 meV per atom below the crystal."]}, "run_times": {"this_property": ["r²SCAN+rVV10 single point with electric field gradients (9 atoms, 1,600 k-points): 95 s on 16 vCPUs (Intel Xeon).", "r²SCAN+rVV10 single point with electric field gradients on a coarser k-mesh as a check (9 atoms, 768 k-points): 2.6 min on 4 vCPUs (Intel Xeon).", "r²SCAN+rVV10 single point (9 atoms, 392 k-points): 26 s on 16 vCPUs (Intel Xeon).", "Together these used 43 vCPU-minutes."]}}